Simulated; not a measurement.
{"step": "SiCl3F* → SiCl2F* + Cl*", "face": "C49-TiSi₂(021)", "about": "Part of a network of reactions for the thermal atomic layer deposition of TiSi2 on itself. The slab was cut from the crystal at rev-vdW-DF2's lattice (a = 3.537, b = 13.585, c = 3.572 Å), and is 8.6 Å thick, with its lowest 56% of atoms held and Si outermost. In rev-vdW-DF2 it had the lowest surface energy, by only 0.1%, of 34 endings of 9 low-index faces that aren't polar, each in its smallest cell, at chemical potentials midway between those of the film's equilibria with its two neighbouring solids. In rev-vdW-DF2's tests of this slab with Cl, CO and an adatom, a finer k-mesh than the energies' moved an energy of adsorption by up to 0.010 eV (0.7%), a wider cell (where the site was the same) by 0.01 eV (0.8%), and more held layers by 0.04 eV (3.3%), where the percentages are of those energies' mean size. By rev-vdW-DF2's static energies this ending would take up more Si even at the film's Si-poor limit, so a lone fragment here binds to a face that would probably be partly covered. The solid TiSi2 of a cycle's reactions is the usual form, against which this one's static energy is -0.015 eV an atom in rev-vdW-DF2. The film is taken to be this form of the crystal, though it may grow in another, or be amorphous.", "method": "Plane-wave PAW DFT in our DFT code. rev-vdW-DF2 made the structures and vibrations, from starts that learned potentials proposed, and r²SCAN+rVV10, optB88-vdW and RPBE are single points on those structures. optB88-vdW is close kin to rev-vdW-DF2, so their agreement shows little, and RPBE has no dispersion, so it binds large fragments too weakly. A star marks what is adsorbed. Each fragment is alone in its cell on a clean face, where a film that grows is crowded and rough. Energies are electronic, with no zero-point energy unless they say so. The slab is Ti30Si60, with its lowest 50 atoms held, in a cell of 1.36 nm² by 27.5 Å, with a dipole correction. Its k-mesh is 2×2 shifted for structures and 3×3 for energies, which are extrapolated from a Gaussian smearing of 0.2 eV. Each energy had a search for lower electronic states. rev-vdW-DF2's also tested for a magnet, and the other methods have spin only where it found one. Wavenumbers are with the slab held still, so by the reduced mass the stretch of a bond to one of its atoms is too low, by up to about half where that atom is much the lighter. Reactants and products are each at their lowest found, and apart, from runs that aren't among those timed here. For a metal complex that any cycle doses, a whole silane, H2, O2, O3 and N2O, that is only among the forms in which it lands from the gas. Free molecules and solids were relaxed in rev-vdW-DF2 too, in cells and meshes of their own, and each method has one cutoff for them and the slab. Atoms count as bonded within 1.22 times the sum of their covalent radii plus 0.1 Å, and hollows of different stacking aren't told apart.", "search": "The learned potential PET-MAD began 18 scans and 40 guesses with the bonds half made, and refined the lowest, which it also tried at 24 other places. Another learned potential climbed from 32 copies of the lowest tops. DFT tried 2 of the lowest paths, and a lower one may exist. Moves between sites and conformers are taken to be faster than the step. One calculator jumped between all these structures, which is the likely cause of any warning on its trajectory's energy.", "known_errors": ["Against 15 barriers of small molecules on Ru, Rh, Ir and NiAl, derived from measurements (three are those of functionals that match molecular beams, one of them RPBE), the mean absolute error was 0.41 eV (46% of the mean size) in rev-vdW-DF2, 0.50 (55%) in r²SCAN+rVV10, 0.35 (39%) in optB88-vdW and 0.16 (18%) in RPBE. On average rev-vdW-DF2 put the 7 from the gas 0.56 eV (77%) too low, the 5 splittings on the surface 0.29 eV (31%) too low and the 3 recombinations 0.28 eV (22%) too high. In rev-vdW-DF2, 29 differences between them of over 0.2 eV (0.87 on average) were 58% off, and 86% had the right sign. So rev-vdW-DF2 missed our pass mark (0.2 eV and 25%, with differences under 50% off and 85% right in sign). RPBE met it. Trends between faces are barely tested. No measured case had a halogen, a precursor or a large ligand, or was on Mo or a silicide.", "A random 162 steps were searched again on PET-MAD alone, about three times as hard and from another seed. In rev-vdW-DF2 its top was over 0.1 eV lower (about 14% of a typical barrier) in 24, and that much higher in 11. Only 10 of the lower ones were converged saddles that lead to the products, and those were at most 0.5 eV lower.", "As a test of the program alone, VASP made r²SCAN+rVV10 single points on the same structures for 1099 steps of smaller fragments without spin. Its barriers differed from our DFT code's by a mean 0.004 eV (0.6% of their mean size), and by at most 0.03."], "outcome": "The top is a saddle that was converged on DFT's forces, with a negative curvature along its mode. DFT relaxations from its two sides gave the structures before and after it. Those could stop at 0.05 eV/Å, so either may be a shelf and no true minimum. The saddle's mode hardly changes the reacting Si–Cl distance, so it's mainly another motion, such as a turn, a slide or an approach to the slab.", "top_above_the_reactants_eV": {"rev-vdW-DF2": 0.52, "r²SCAN+rVV10": 0.58, "optB88-vdW": 0.54, "RPBE": 0.87, "range": "0.35 eV, 56% of their mean size (0.06 eV without RPBE)"}, "top_above_the_free_molecule_eV": {"rev-vdW-DF2": 0.18, "r²SCAN+rVV10": 0.23, "optB88-vdW": 0.09, "RPBE": 1.06, "range": "0.97 eV, 249% of their mean size (0.14 eV without RPBE)", "signs": "agree"}, "reaction_energy_eV": {"rev-vdW-DF2": -1.14, "r²SCAN+rVV10": -1.24, "optB88-vdW": -1.08, "RPBE": -0.66, "range": "0.58 eV, 56% of their mean size (0.16 eV without RPBE)", "signs": "agree"}, "rates": {"about": "By transition-state theory, at kT/h over the highest in free energy of the top and the two sides, with no tunnelling, diffusion or count of equivalent paths. Where two fragments meet, a constant is per site, and is to be multiplied by both coverages. The adsorbate's atoms vibrate harmonically on a rigid slab, with imaginary modes and those under 50 cm⁻¹ raised to that, which understates the entropy of what is loosely bound.", "°C": [200, 300, 400], "forward": {"rev-vdW-DF2_zero_point_change_to_the_top_eV": -0.03, "rev-vdW-DF2_prefactor_over_the_top_at_300_°C_per_s": "9.4e+11", "log10_rate_constant_per_s": {"rev-vdW-DF2": [6.7, 7.6, 8.3], "r²SCAN+rVV10": [6.1, 7.1, 7.9], "optB88-vdW": [6.5, 7.5, 8.2], "RPBE": [2.9, 4.5, 5.7], "range": [3.8, 3.1, 2.6], "range_without_RPBE": [0.6, 0.5, 0.4]}}, "backward": {"rev-vdW-DF2_zero_point_change_to_the_top_eV": -0.01, "rev-vdW-DF2_prefactor_over_the_top_at_300_°C_per_s": "3.3e+12", "log10_rate_constant_per_s": {"rev-vdW-DF2": [-5.1, -2.0, 0.2], "r²SCAN+rVV10": [-6.7, -3.4, -1.0], "optB88-vdW": [-4.6, -1.6, 0.5], "RPBE": [-3.7, -0.8, 1.2], "range": [3.0, 2.6, 2.2], "range_without_RPBE": [2.1, 1.8, 1.5]}}, "from_the_gas": {"about": "Of an ideal gas that is trapped at every collision, and then either leaves or takes this step, on 15 sites a nm².", "collisions_per_site_and_s_at_10_Pa": [6500.0, 5900.0, 5500.0], "log10_chance_per_collision": {"rev-vdW-DF2": [-6.4, -5.8, -5.5], "r²SCAN+rVV10": [-6.9, -6.3, -5.8], "optB88-vdW": [-5.4, -5.1, -4.8], "RPBE": [-15.7, -13.6, -12.0], "range": [10.3, 8.5, 7.2], "range_without_RPBE": [1.5, 1.2, 1.0]}}}, "in_rev-vdW-DF2": {"apart": {"SiCl3F*": "no bond to the slab", "Cl*": "Cl to 1 Si and 1 Ti", "SiCl2F*": "Si to 1 Si"}, "along_the_path": {"before": {"eV_against_the_top_on_the_structures_mesh": -0.47, "parting_Si2–Cl3_Å": 2.03, "bonded": "no bond to the slab"}, "top": {"eV_against_the_top_on_the_structures_mesh": 0.0, "parting_Si2–Cl3_Å": 2.08, "bonded": "F to 1 Ti; Si to 1 Si"}, "after": {"eV_against_the_top_on_the_structures_mesh": -1.1, "parting_Si2–Cl3_Å": 5.08, "bonded": "Si to 1 Si; Cl to 1 Si"}}, "at_the_top": {"bonds_to_the_slab_Å": {"F1–Ti(s)": [2.42], "Si2–Si(s)": [2.81]}, "own_bonds_Å": {"F1–Si2": 1.66, "Si2–Cl3": 2.08, "Si2–Cl4": 2.07, "Si2–Cl5": 2.08}, "bader_charge_e": -0.32, "bader_charges_e": {"F1": -0.9, "Si2": 2.76, "Cl3": -0.73, "Cl4": -0.73, "Cl5": -0.72}, "work_function_eV": {"clean": 4.95, "with_it": 5.37}, "d_band_centre_of_the_bonded_atoms_when_clean_eV": 1.01, "largest_move_of_a_slab_atom_Å": 0.15, "wavenumbers_cm-1": "84i 17 36 38 81 82 140 149 200 220 291 393 482 543 697", "structure_Å": "F1 0.00 0.00 1.45; Si2 -0.92 -1.05 2.36; Cl3 -0.37 -3.04 2.58; Cl4 -2.95 -0.71 2.60; Cl5 -0.21 -0.30 4.17; Ti(s) 0.24 0.30 -0.93; Si(s) -1.54 -1.75 -0.29"}}, "notes": ["SiCl3F* is taken as it lands from the gas, with no full bond from its Si to the slab. A form with one may be much lower, and may be the one in which it lands on another face.", "In RPBE the reactant lies above the free molecule at this structure, so that method's rates here mean little."], "run_times": ["a search for a fragment's poses with the learned potential PET-MAD (95 atoms): 683 s on 16 vCPUs (AMD EPYC).", "a search for a step's saddles with the learned potential PET-MAD (95 atoms): 1,283 s on 16 vCPUs (AMD EPYC).", "rev-vdW-DF2 search for a saddle and its ends in our DFT code, with the learned potential PET-MAD choosing the steps (95 atoms): 2,764 s on 16 vCPUs (Intel Xeon).", "rev-vdW-DF2 relaxation of a slab in our DFT code (90 atoms): 52 s on 16 vCPUs (Intel Xeon).", "rev-vdW-DF2 single point on a slab in our DFT code, with a search for lower electronic states, 3 runs (90 to 95 atoms): 22 to 1,568 s each on 16 vCPUs (AMD EPYC, Intel Xeon).", "r²SCAN+rVV10 single point on a slab in our DFT code, with a search for lower electronic states, 2 runs (90 to 95 atoms): 124 to 143 s each on 16 vCPUs (AMD EPYC).", "optB88-vdW single point on a slab in our DFT code, with a search for lower electronic states, 2 runs (90 to 95 atoms): 60 to 68 s each on 16 vCPUs (AMD EPYC, Intel Xeon).", "RPBE single point on a slab in our DFT code, with a search for lower electronic states, 2 runs (90 to 95 atoms): 38 to 76 s each on 16 vCPUs (AMD EPYC, Intel Xeon).", "searches for saddles and their ends with a learned potential, and not DFT (95 atoms): 27 s on one shared H100.", "rev-vdW-DF2 force constants of an adsorbate by finite differences in our DFT code (95 atoms): 2,416 s on 16 vCPUs (Intel Xeon)."]}